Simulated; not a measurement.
{"what": "Decomposition of Ti(N(CH3)2)4 in the gas", "formula": "TiC8H24N4", "about": "The first step by which one uncharged molecule falls into two, in the gas, which competes with atomic layer deposition. Routes of several steps, chains of radicals, reactions between molecules and those on surfaces weren't searched, and any of them can be far faster. The molecule is a precursor, a co-reactant or a possible by-product of a cycle that deposits a conductor, and may never have been made. Formulas show which atoms are joined, and no multiple bonds.", "method": {"program": "The DFT code, in Gaussian basis sets, with all electrons and scalar relativity (X2C), but for the values that are marked as in plane waves.", "search": "The learned potential OrbMol-v2 searched each species' shapes, conformers and spins. It also ranked the breaking of every bond outside a ring, and the usual eliminations, in which an atom or group moves through a ring of up to six to another that then leaves. It sought the saddles of up to six with low products. DFT followed the loss of each ligand from a metal, and what the potential found likeliest of the rest. Retro-ene steps, those that break two bonds of a ring, and most within one alkyl group weren't searched.", "structures": "The lowest few forms of each low spin, and the saddles, were relaxed in PBE0-D3(BJ), which also gave the harmonic vibrations. That used x2c-TZVPPall on C and H, and the energies' basis on other atoms.", "energies": "Single points on those structures, each with a search for lower electronic states, in x2c-TZVPPall (quadruple zeta from K on) with added diffuse functions, and with no counterpoise correction. Open shells are unrestricted, and so is a singlet where that lowers it. Each species has the spin that is lowest in ωB97M-V, which is the main method, and a saddle has the molecule's. ωB97M(2) is a double hybrid, which can fail badly for a partly filled d shell.", "CCSD(T)": "On restricted Hartree–Fock orbitals, in x2c-TZVPPall, plus MP2's change on going to x2c-QZVPPall with added diffuse functions. Hf to Hg instead have cc-pwCVTZ-PP and cc-pwCVQZ-PP, with core potentials. The valence is correlated, with any shells just under it. It isn't extrapolated to a complete basis.", "plane_waves": "Four functionals that are used on metals' surfaces are shown for comparison, and enter no rate. They are PAW single points on the same structures and spins, with 10 Å or more between periodic images, and cutoffs centred on 510 or 570 eV. RPBE has no dispersion, and optB88-vdW is close kin to rev-vdW-DF2, so their agreement shows little.", "thermal_terms": "An ideal gas of rigid rotors with unscaled harmonic vibrations, in one conformer. The entropy of modes under about 100 cm⁻¹ is damped by Grimme's formula. All the methods share these terms, and the spin–orbit shift.", "charges_and_bond_orders": "Intrinsic charges come from the DFT code's own form of intrinsic atomic orbitals, and bond orders are Wiberg–Mayer indices in similar orbitals.", "rates": "A channel with a saddle has transition-state theory's rate, with no tunnelling. One without is a rough ceiling, as no path was calculated: the equilibrium constant, times the rate at which its products would rejoin at every collision of hard spheres 5 Å across. That ceiling and kT/h cap every channel. A barrier to rejoining, a change of spin or the need to line up can make the real rate lower by powers of ten. Each is then slowed to 100 Pa of N2 by Lindemann and Hinshelwood's formula, with strong collisions and harmonic states. They're forward rates alone, and an error of 10 kJ/mol changes one 8-fold at 300 °C. The shared entropies' error can be tenfold too, and isn't in the spread."}, "check_against_measurements": "A check on 9 measured activation energies (of β-hydride elimination from alkyls of B, Al and Ga, and of the decay of SiH4, Si2H6 and GeH4) missed its marks, as only 5 gave a saddle in PBE0. With ωB97M-V added for such saddles, 9 of the same cases give one, and ωB97M-V is off by a mean of 10 kJ/mol (6.3%), and most on Si2H6, whose saddle lies under its products. Its changes between like molecules are 83% off, and too few are clear for a verdict. On 30 measured transition metals' bond enthalpies (nearly all to F, Cl or methyl, and none of them to Zr or Hf), ωB97M-V is off by a mean of 18 kJ/mol (4.8%), and passes the marks that were set beforehand. Those had too few cases like this molecule's fastest channel to check it. Against 5 measured rates of silanes' and aluminium alkyls' eliminations at high pressure, the rates were off by a mean factor of 18.1 in ωB97M-V, 19.8 in PBE0-D3(BJ) and 86.0 in r²SCAN-D4. As free-energy barriers, in ωB97M-V, 8 differences between them of over 0.2 eV (0.68 on average) were 29% off, and 100% had the right sign. So ωB97M-V missed our pass mark (tenfold, with differences under 50% off and 85% right in sign). No transition metal's rate was checked, nor the slowing at low pressure.", "searched": {"starts_of_the_molecule": 36, "channels_ranked_by_the_learned_potential": 6, "saddles_sought": 2, "saddles_that_it_found": 2}, "doubts": ["Some of these results are doubtful; see the notes after them."], "channels": [{"reaction": "Ti(N(CH3)2)4 → Ti(CH3NCH2)(N(CH3)2)2 + HN(CH3)2", "how": "H moves from C to N through a ring of 5 atoms, and the bond between that N and Ti breaks", "products_less_the_molecule": {"enthalpy_at_298_K_kJ_per_mol": {"ωB97M-V": 198.9, "PBE0-D3(BJ)": 203.8, "r²SCAN-D4": 212.1, "ωB97M(2)": 208.7, "CCSD(T)": 213.5}, "agreement": "They agree on its sign, and span 15 kJ/mol, or 7% of ωB97M-V's.", "the_same_in_plane_waves": {"rev-vdW-DF2": 206.5, "r²SCAN+rVV10": 213.4, "optB88-vdW": 215.3, "RPBE": 155.3}, "PBE0-D3(BJ)_entropy_at_298_K_and_1_bar_J_per_mol_K": 173}, "saddle": {"notes": "It's the lowest of 32 tries with the learned potential, refined in PBE0-D3(BJ). Only the potential's own saddle, which lies close by, was followed downhill to both sides. In ωB97M-V's enthalpy it lies below the separate products.", "over_the_molecule": {"enthalpy_at_298_K_kJ_per_mol": {"ωB97M-V": 151.2, "PBE0-D3(BJ)": 136.7, "r²SCAN-D4": 139.3, "ωB97M(2)": 148.5, "CCSD(T)": 148.8}, "agreement": "They agree on its sign, and span 15 kJ/mol, or 10% of ωB97M-V's.", "the_same_in_plane_waves": {"rev-vdW-DF2": 131.1, "r²SCAN+rVV10": 136.8, "optB88-vdW": 138.6, "RPBE": 136.9}, "PBE0-D3(BJ)_entropy_at_298_K_and_1_bar_J_per_mol_K": -7}, "in_PBE0-D3(BJ)": {"imaginary_wavenumber_cm⁻¹": 1416, "breaking": [{"bond": "C–H", "length_Å": 1.447, "PBE0_order": 0.41}, {"bond": "Ti–N", "length_Å": 2.117, "PBE0_order": 0.47}], "forming": [{"bond": "N–H", "length_Å": 1.327, "PBE0_order": 0.4}], "atoms_Å": "Ti 0.000 0.000 0.000; C 1.479 -1.897 1.995; H 2.395 -1.952 2.601; H 0.670 -1.547 2.640; H 1.233 -2.924 1.688; N 1.642 -1.006 0.879; C 2.796 -1.287 0.066; H 2.962 -0.477 -0.651; H 3.706 -1.379 0.676; H 2.688 -2.214 -0.515; C 0.945 0.500 -2.700; H 0.365 1.047 -3.458; H 1.700 -0.097 -3.233; H 1.475 1.242 -2.097; N 0.101 -0.326 -1.877; C -0.632 -1.291 -2.650; H -1.266 -0.805 -3.406; H -1.283 -1.893 -2.014; H 0.041 -1.977 -3.186; C -0.504 3.121 -0.217; H -1.313 3.032 -0.945; H 0.324 3.669 -0.690; H -0.863 3.736 0.619; N -0.094 1.828 0.222; C 1.026 1.647 1.096; H 1.946 2.137 0.742; H 1.506 0.283 1.163; H 0.843 1.912 2.146; C -1.664 -2.169 0.720; H -0.796 -2.608 0.216; H -1.727 -2.633 1.714; H -2.559 -2.469 0.157; N -1.540 -0.736 0.808; C -2.651 -0.114 1.473; H -3.598 -0.318 0.953; H -2.508 0.964 1.513; H -2.762 -0.487 2.502"}}, "forward_rate_at_300_°C": {"log10_per_s_in_100_Pa_of_N2": {"ωB97M-V": -1.0, "PBE0-D3(BJ)": 0.4, "r²SCAN-D4": -0.2, "ωB97M(2)": -0.7, "CCSD(T)": -0.7}, "in_ωB97M-V": {"at_high_pressure": {"log10_per_s": -1.0, "Arrhenius_energy_kJ_per_mol": 157, "log10_of_the_prefactor_per_s": 13.4}, "log10_of_the_share_of_10_Pa_of_this_reactant_that_this_step_alone_would_split_at_equilibrium": -2.4}}}, {"reaction": "Ti(N(CH3)2)4 → TiH(N(CH3)2)3 + CH3NCH2", "how": "H moves from C to Ti through a ring of 4 atoms, and the bond between that Ti and N breaks", "products_less_the_molecule": {"enthalpy_at_298_K_kJ_per_mol": {"ωB97M-V": 184.2, "PBE0-D3(BJ)": 201.2, "r²SCAN-D4": 197.6, "ωB97M(2)": 191.1, "CCSD(T)": 191.4}, "agreement": "They agree on its sign, and span 17 kJ/mol, or 9% of ωB97M-V's.", "the_same_in_plane_waves": {"rev-vdW-DF2": 185.3, "r²SCAN+rVV10": 198.2, "optB88-vdW": 187.4, "RPBE": 146.1}, "PBE0-D3(BJ)_entropy_at_298_K_and_1_bar_J_per_mol_K": 166}, "saddle": {"notes": "It's the lowest of 40 tries with the learned potential, refined in PBE0-D3(BJ). It was followed downhill to both sides in PBE0-D3(BJ).", "over_the_molecule": {"enthalpy_at_298_K_kJ_per_mol": {"ωB97M-V": 196.8, "PBE0-D3(BJ)": 205.6, "r²SCAN-D4": 198.1, "ωB97M(2)": 197.1, "CCSD(T)": 194.8}, "agreement": "They agree on its sign, and span 11 kJ/mol, or 5% of ωB97M-V's.", "the_same_in_plane_waves": {"rev-vdW-DF2": 186.5, "r²SCAN+rVV10": 195.3, "optB88-vdW": 184.6, "RPBE": 197.6}, "PBE0-D3(BJ)_entropy_at_298_K_and_1_bar_J_per_mol_K": -11}, "in_PBE0-D3(BJ)": {"imaginary_wavenumber_cm⁻¹": 85, "breaking": [{"bond": "C–H", "length_Å": 2.106, "PBE0_order": 0.12}, {"bond": "Ti–N", "length_Å": 2.59, "PBE0_order": 0.16}], "forming": [{"bond": "Ti–H", "length_Å": 1.776, "PBE0_order": 0.61}], "atoms_Å": "Ti 0.000 0.000 0.000; C 2.306 -1.719 0.177; H 2.709 -2.040 1.148; H 1.491 -2.398 -0.082; H 3.104 -1.848 -0.570; N 1.847 -0.352 0.221; C 2.918 0.557 0.522; H 2.561 1.586 0.524; H 3.371 0.343 1.502; H 3.722 0.480 -0.224; C 0.830 -0.776 -2.761; H 0.908 -0.060 -3.592; H 0.648 -1.764 -3.211; H 1.788 -0.802 -2.248; N -0.237 -0.404 -1.860; C -1.480 -0.321 -2.595; H -1.387 0.381 -3.437; H -2.292 0.017 -1.956; H -1.753 -1.296 -3.027; C -0.365 3.008 -0.282; H -0.550 2.754 -1.326; H 0.474 3.719 -0.247; H -1.250 3.539 0.101; N -0.083 1.825 0.475; C 0.169 2.060 1.873; H 1.035 2.719 2.025; H 0.381 1.115 2.389; H -0.690 2.521 2.382; C -2.381 -1.140 0.600; H -0.368 -1.250 1.207; H -2.611 -1.555 1.586; H -2.096 -1.848 -0.175; N -2.573 0.081 0.285; C -3.088 0.958 1.310; H -4.147 1.145 1.114; H -2.575 1.918 1.267; H -2.989 0.544 2.322"}}, "forward_rate_at_300_°C": {"log10_per_s_in_100_Pa_of_N2": {"ωB97M-V": -5.2, "PBE0-D3(BJ)": -6.0, "r²SCAN-D4": -5.3, "ωB97M(2)": -5.3, "CCSD(T)": -5.0}, "in_ωB97M-V": {"at_high_pressure": {"log10_per_s": -5.2, "Arrhenius_energy_kJ_per_mol": 204, "log10_of_the_prefactor_per_s": 13.4}, "log10_of_the_share_of_10_Pa_of_this_reactant_that_this_step_alone_would_split_at_equilibrium": -1.9}}}, {"reaction": "Ti(N(CH3)2)4 → Ti(N(CH3)2)3 + N(CH3)2", "how": "a ligand leaves the metal", "products_less_the_molecule": {"enthalpy_at_298_K_kJ_per_mol": {"ωB97M-V": 316.8, "PBE0-D3(BJ)": 316.2, "r²SCAN-D4": 323.8, "ωB97M(2)": 342.7, "CCSD(T)": 350.7}, "agreement": "They agree on its sign, and span 35 kJ/mol, or 11% of ωB97M-V's.", "the_same_in_plane_waves": {"rev-vdW-DF2": 339.3, "r²SCAN+rVV10": 324.5, "optB88-vdW": 341.2, "RPBE": 277.8}, "PBE0-D3(BJ)_entropy_at_298_K_and_1_bar_J_per_mol_K": 189}, "ceiling_on_the_forward_rate_at_300_°C": {"log10_per_s_in_100_Pa_of_N2": {"ωB97M-V": -9.1, "PBE0-D3(BJ)": -9.0, "r²SCAN-D4": -9.7, "ωB97M(2)": -11.4, "CCSD(T)": -12.2}, "in_ωB97M-V": {"at_high_pressure": {"log10_per_s": -9.1, "Arrhenius_energy_kJ_per_mol": 315, "log10_of_the_prefactor_per_s": 19.7}, "log10_of_the_share_of_10_Pa_of_this_reactant_that_this_step_alone_would_split_at_equilibrium": -7.4}}}], "these_channels_together": {"conditions": "10 Pa of the vapour in 100 Pa of N2. In ωB97M-V at 300 °C the fastest is Ti(N(CH3)2)4 → Ti(CH3NCH2)(N(CH3)2)2 + HN(CH3)2, which has the rate of its saddle. It's for single molecules, with no oligomer counted.", "fastest_of_them_at_300_°C": "the same in every method", "log10_of_the_forward_rate_per_s": {"100 °C": {"ωB97M-V": -8.8, "PBE0-D3(BJ)": -9.5, "r²SCAN-D4": -10.7, "ωB97M(2)": -10.2, "CCSD(T)": -10.8}, "200 °C": {"ωB97M-V": -4.0, "PBE0-D3(BJ)": -3.4, "r²SCAN-D4": -4.3, "ωB97M(2)": -3.9, "CCSD(T)": -4.5}, "300 °C": {"ωB97M-V": -1.0, "PBE0-D3(BJ)": 0.4, "r²SCAN-D4": -0.2, "ωB97M(2)": -0.7, "CCSD(T)": -0.7}, "400 °C": {"ωB97M-V": 1.2, "PBE0-D3(BJ)": 2.3, "r²SCAN-D4": 2.1, "ωB97M(2)": 1.4, "CCSD(T)": 1.4}}, "spread_across_methods_in_powers_of_ten": {"100 °C": 2.0, "200 °C": 1.1, "300 °C": 1.3, "400 °C": 1.1}, "°C_at_which_the_forward_rate_reaches_0.01_per_s": {"ωB97M-V": 260, "PBE0-D3(BJ)": 230, "r²SCAN-D4": 250, "ωB97M(2)": 250, "CCSD(T)": 260}, "°C_at_which_Ti(N(CH3)2)4 → Ti(CH3NCH2)(N(CH3)2)2 + HN(CH3)2_alone_would_split_1%_of_10_Pa_of_its_reactant_at_equilibrium": {"ωB97M-V": 325, "PBE0-D3(BJ)": 340, "r²SCAN-D4": 365, "ωB97M(2)": 355, "CCSD(T)": 370}}, "species": [{"species": "Ti(N(CH3)2)4", "spin_in_ωB97M-V": "singlet", "in_PBE0-D3(BJ)": {"ligands": [{"ligand": "N(CH3)2", "count": 4, "distances_Å": {"Ti–N": [1.903]}, "summed_bond_order": 0.95, "intrinsic_charge_e": -0.33}], "centre's_charge_e": {"intrinsic": 1.33, "Bader": 2.12}, "dipole_moment_D": 0.01, "highest_filled_level_eV": -5.79, "orbital_gap_eV": 5.35, "zero_point_energy_kJ_per_mol": 855.4, "entropy_at_298_K_J_per_mol_K": 607, "atoms_Å": "Ti 0.000 0.000 0.000; C 1.755 -1.971 1.470; H 2.207 -1.748 2.448; H 0.789 -2.444 1.650; H 2.406 -2.706 0.974; N 1.597 -0.783 0.677; C 2.847 -0.115 0.422; H 2.689 0.798 -0.159; H 3.355 0.170 1.355; H 3.542 -0.753 -0.144; C 0.927 -0.743 -2.775; H 1.111 -0.017 -3.580; H 0.655 -1.695 -3.256; H 1.864 -0.897 -2.239; N -0.101 -0.291 -1.878; C -1.363 -0.086 -2.540; H -1.295 0.690 -3.318; H -2.130 0.229 -1.827; H -1.722 -1.004 -3.028; C -0.318 2.950 -0.540; H -0.610 2.567 -1.519; H 0.539 3.625 -0.687; H -1.146 3.561 -0.154; N 0.004 1.871 0.352; C 0.411 2.331 1.655; H 1.286 2.995 1.598; H 0.678 1.489 2.299; H -0.391 2.893 2.157; C -1.893 -2.126 0.459; H -1.232 -2.510 -0.323; H -1.853 -2.829 1.303; H -2.920 -2.149 0.065; N -1.502 -0.797 0.853; C -2.368 -0.239 1.855; H -3.410 -0.180 1.504; H -2.050 0.770 2.121; H -2.372 -0.847 2.771"}}, {"species": "Ti(N(CH3)2)3", "spin_in_ωB97M-V": "doublet", "spins_relaxed_in_DFT": ["doublet"], "in_PBE0-D3(BJ)": {"ligands": [{"ligand": "N(CH3)2", "count": 3, "distances_Å": {"Ti–N": [1.913]}, "summed_bond_order": 0.94, "intrinsic_charge_e": -0.37}], "centre's_charge_e": {"intrinsic": 1.12, "Bader": 1.73}, "atoms_Å": "Ti 0.000 0.000 0.000; C -2.860 -0.325 0.716; H -3.443 -1.241 0.546; H -2.934 0.277 -0.193; H -3.354 0.230 1.528; N -1.487 -0.624 1.028; C -1.363 -1.451 2.200; H -1.856 -2.426 2.069; H -1.816 -0.972 3.080; H -0.314 -1.638 2.440; C 1.824 -2.281 0.527; H 2.449 -2.361 1.430; H 0.854 -2.730 0.752; H 2.295 -2.900 -0.250; N 1.677 -0.915 0.096; C 2.939 -0.314 -0.251; H 2.809 0.730 -0.545; H 3.429 -0.840 -1.084; H 3.637 -0.327 0.599; C -1.213 2.538 -0.948; H -0.778 3.536 -0.792; H -1.875 2.605 -1.824; H -1.834 2.318 -0.076; N -0.191 1.538 -1.121; C 0.668 1.829 -2.239; H 1.203 2.782 -2.109; H 1.415 1.043 -2.374; H 0.099 1.900 -3.177"}}, {"species": "N(CH3)2", "spin_in_ωB97M-V": "doublet", "in_PBE0-D3(BJ)": {"bond_lengths_Å": {"C–H": [1.09, 1.1], "C–N": [1.43]}, "atoms_Å": "C 0.000 0.000 0.000; H 0.303 0.885 -0.580; H 0.842 -0.690 0.051; H -0.813 -0.475 -0.570; N -0.434 0.366 1.310; C -1.540 1.269 1.267; H -2.394 0.826 0.733; H -1.858 1.538 2.274; H -1.280 2.189 0.720"}}, {"species": "Ti(CH3NCH2)(N(CH3)2)2", "spin_in_ωB97M-V": "singlet", "spins_relaxed_in_DFT": ["singlet", "triplet"], "in_PBE0-D3(BJ)": {"ligands": [{"ligand": "CH3NCH2", "count": 1, "distances_Å": {"Ti–C": [2.044], "Ti–N": [1.852]}, "summed_bond_order": 1.79, "intrinsic_charge_e": -0.6}, {"ligand": "N(CH3)2", "count": 1, "distances_Å": {"Ti–N": [1.897]}, "summed_bond_order": 0.96, "intrinsic_charge_e": -0.33}, {"ligand": "N(CH3)2", "count": 1, "distances_Å": {"Ti–N": [1.914]}, "summed_bond_order": 0.9, "intrinsic_charge_e": -0.37}], "centre's_charge_e": {"intrinsic": 1.29, "Bader": 1.97}, "atoms_Å": "Ti 0.000 0.000 0.000; C -1.276 -0.468 -1.527; H -0.953 -0.461 -2.569; H -2.107 -1.164 -1.354; N -1.418 0.803 -0.881; C -2.720 1.331 -0.591; H -2.659 2.113 0.169; H -3.408 0.552 -0.229; H -3.175 1.771 -1.486; C 2.043 1.602 -1.538; H 2.559 1.204 -2.423; H 1.138 2.109 -1.873; H 2.707 2.350 -1.082; N 1.709 0.553 -0.610; C 2.862 -0.182 -0.155; H 3.418 -0.621 -0.995; H 3.562 0.449 0.411; H 2.568 -1.011 0.500; C 0.619 -1.046 2.786; H 0.715 -2.118 3.011; H 0.294 -0.550 3.711; H 1.613 -0.664 2.544; N -0.304 -0.808 1.708; C -1.639 -1.256 2.026; H -2.321 -1.076 1.190; H -1.664 -2.333 2.241; H -2.045 -0.735 2.904"}}, {"species": "HN(CH3)2", "spin_in_ωB97M-V": "singlet", "in_PBE0-D3(BJ)": {"bond_lengths_Å": {"C–H": [1.09, 1.1], "C–N": [1.45], "N–H": [1.01]}, "atoms_Å": "C 0.000 0.000 0.000; H -0.868 -0.658 0.091; H -0.229 0.743 -0.765; H 0.844 -0.614 -0.354; N 0.241 0.653 1.266; H 0.952 1.363 1.157; C 0.626 -0.271 2.308; H 1.496 -0.897 2.051; H -0.209 -0.944 2.522; H 0.853 0.274 3.225"}}, {"species": "TiH(N(CH3)2)3", "spin_in_ωB97M-V": "singlet", "in_PBE0-D3(BJ)": {"ligands": [{"ligand": "N(CH3)2", "count": 3, "distances_Å": {"Ti–N": [1.879]}, "summed_bond_order": 1.03, "intrinsic_charge_e": -0.28}, {"ligand": "H", "count": 1, "distances_Å": {"Ti–H": [1.736]}, "summed_bond_order": 0.77, "intrinsic_charge_e": -0.39}], "centre's_charge_e": {"intrinsic": 1.22, "Bader": 2.03}, "atoms_Å": "Ti 0.000 0.000 0.000; C -2.972 0.669 -0.014; H -3.083 -0.367 -0.335; H -3.441 1.308 -0.775; H -3.541 0.802 0.918; N -1.586 0.995 0.163; C -1.362 2.357 0.585; H -1.735 3.079 -0.155; H -0.292 2.548 0.727; H -1.855 2.570 1.542; C 1.139 1.980 -2.018; H 0.169 2.466 -1.912; H 1.279 1.736 -3.080; H 1.918 2.706 -1.745; N 1.204 0.803 -1.199; C 2.464 0.104 -1.290; H 2.660 -0.248 -2.313; H 3.304 0.740 -0.986; H 2.470 -0.771 -0.630; C -1.207 -2.461 0.493; H -2.129 -2.825 0.017; H -1.498 -1.781 1.302; H -0.708 -3.319 0.961; N -0.345 -1.792 -0.452; C 0.097 -2.638 -1.524; H 0.659 -3.505 -1.149; H -0.752 -3.027 -2.103; H 0.741 -2.084 -2.207; H 0.757 -0.004 1.562"}}, {"species": "CH3NCH2", "spin_in_ωB97M-V": "singlet", "in_PBE0-D3(BJ)": {"bond_lengths_Å": {"C–H": [1.09, 1.1], "C–N": [1.26, 1.44]}, "atoms_Å": "C 0.000 0.000 0.000; H 0.490 0.944 -0.275; H -1.029 0.052 0.350; N 0.572 -1.117 -0.072; C 1.933 -1.149 -0.540; H 2.561 -1.608 0.227; H 1.991 -1.792 -1.421; H 2.336 -0.158 -0.790"}}], "relaxed_again_in_plane_waves": {"method": "From the same search, relaxed in rev-vdW-DF2 with the spin held, and with vibrations by finite differences. Its entropy is harmonic, at 1 bar, with softer modes raised to 50 cm⁻¹.", "species": [{"species": "Ti(N(CH3)2)4", "in_rev-vdW-DF2": {"spin": "singlet", "entropy_at_298_K_J_per_mol_K": 639, "wavenumbers_cm⁻¹_(imaginary_as_negative)": "11 13 44 50 75 80 80 80 88 155 155 171 180 188 195 196 196 231 233 233 237 267 285 285 288 301 332 350 350 513 576 578 579 945 945 946 960 1043 1043 1043 1044 1060 1060 1062 1064 1107 1108 1108 1109 1151 1151 1152 1155 1236 1238 1238 1238 1384 1386 1386 1388 1407 1408 1408 1412 1417 1417 1417 1422 1428 1431 1431 1433 1441 1441 1441 1443 1458 1458 1460 1460 2842 2842 2843 2843 2847 2847 2848 2855 2869 2869 2870 2871 2878 2878 2880 2880 2972 2972 2972 2973 3006 3006 3006 3007"}}]}, "notes_on_the_results": {"doubts": ["ωB97M-V's energy of Ti(N(CH3)2)4 → Ti(N(CH3)2)3 + N(CH3)2 is 34 kJ/mol below CCSD(T)'s 361 (both electronic), so the main value is unsure."]}, "run_times": ["search over shapes, conformers and spins, with the learned potential OrbMol-v2, 4 runs (27 to 37 atoms): 167 to 353 s each on 16 vCPUs (AMD EPYC, Intel Xeon).", "rev-vdW-DF2 relaxations and vibrations in plane waves, in the DFT code (37 atoms): 2,317 s on 16 vCPUs (AMD EPYC).", "single points in four functionals in plane waves, in the DFT code, 7 runs (27 to 37 atoms): 93 to 134 s each on 16 vCPUs (AMD EPYC).", "PBE0-D3(BJ) relaxations and vibrations, in the DFT code, 4 runs (27 to 37 atoms): 150 to 298 s each on 16 vCPUs (AMD EPYC).", "single points in four functionals, with PBE0's charges and bond orders, in the DFT code, 6 runs (27 to 37 atoms): 132 to 225 s each on 16 vCPUs (AMD EPYC).", "survey of the ways to fall apart, with the learned potential OrbMol-v2 (37 atoms): 113 s on 16 vCPUs (AMD EPYC).", "CCSD(T) in a triple-zeta basis, and MP2 in a quadruple-zeta one, in the DFT code, 6 runs (27 to 37 atoms): 39 to 125 s each on one H200.", "search over shapes, conformers and spins, with the learned potential OrbMol-v2, 3 runs (8 to 10 atoms): 13 to 23 s each on 4 vCPUs (AMD EPYC, Intel Xeon).", "PBE0-D3(BJ) relaxations and vibrations, in the DFT code, 3 runs (8 to 10 atoms): 13 to 37 s each on 4 vCPUs (AMD EPYC).", "single points in four functionals, with PBE0's charges and bond orders, in the DFT code, 3 runs (8 to 10 atoms): 17 to 22 s each on 4 vCPUs (AMD EPYC).", "CCSD(T) in a triple-zeta basis, and MP2 in a quadruple-zeta one, in the DFT code, 3 runs (8 to 10 atoms): 8 to 25 s each on 8 vCPUs (AMD EPYC).", "single points in four functionals in plane waves, in the DFT code, 3 runs (8 to 10 atoms): 61 to 91 s each on 8 vCPUs (AMD EPYC).", "search for a saddle point, with the learned potential OrbMol-v2, 2 runs (37 atoms): 663 to 933 s each on 16 vCPUs (AMD EPYC, Intel Xeon).", "PBE0-D3(BJ) saddle search and vibrations, in the DFT code, 2 runs (37 atoms): 263 to 585 s each on 16 vCPUs (AMD EPYC)."]}